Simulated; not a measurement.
{"formula": "KBePaS4", "space_group": "P2_1/m", "property": "band gap", "method": {"name": "HSE06, without phonons or spin–orbit coupling, but for the values that name the coupling", "program": "dft", "known_error": "In our three tests on gaps that end in an empty f level, HSE06 without spin–orbit coupling lay 0 to 1.1 eV above the measured optical gap."}, "notes": ["The change that spin–orbit coupling makes to the gap is from HSE06 made self-consistent with it.", "The remaining notes are on the crystal's structure and ground state.", "Few compounds of Pa have been made, so a missing competing phase is likelier than usual."], "structure": {"cell": {"a": 6.178, "b": 6.36, "c": 8.643, "beta": 108.83}, "sites": [["K", "2e", 0.2432, 0.25, 0.4436], ["Be", "2e", 0.7215, 0.25, 0.8337], ["Pa", "2e", 0.26, 0.25, 0.9424], ["S", "2e", 0.9129, 0.25, 0.675], ["S", "2e", 0.9354, 0.25, 0.0769], ["S", "4f", 0.4918, 0.5031, 0.7976]], "relaxed_in": "r²SCAN", "starting_structure": "a calculated one from the Alexandria database"}, "values": {"band_gap_eV": 1.91, "gap_type": "direct", "valence_top_at": "Γ", "conduction_bottom_at": "Γ", "least_direct_gap_eV": 1.91, "band_gap_with_spin_orbit_eV": 1.73, "least_direct_gap_with_spin_orbit_eV": 1.73}, "ground_state": {"method": "r²SCAN", "program": "dft", "energy_above_hull_meV_per_atom": 43, "band_gap_eV": 1.21, "band_gap_with_spin_orbit_eV": 1.01, "magnetic_order": "none"}, "run_times": {"this_property": ["HSE06 single point with band energies (14 atoms, 54 k-points, bands at 7 k-points): 3.0 min on 16 vCPUs (Intel Xeon).", "HSE06 single point (14 atoms, 12 k-points): 30 s on 16 vCPUs (Intel Xeon).", "HSE06+SOC single point (14 atoms, 12 k-points): 5.2 min on 16 vCPUs (Intel Xeon).", "Together these used 2.3 vCPU-hours."]}}